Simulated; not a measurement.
{"formula": "BaPdF4", "space_group": "I4/mcm", "property": "surface energy and band edges", "of": {"face": "(1 1 2)", "termination": "F, with 2 F at 1.10 Å beneath it as cut"}, "method": {"name": "r²SCAN on a slab, with HSE06 for the band edges that are marked so", "program": "dft", "known_error": "In our tests on ten faces, ionisation energies were on average 0.4 eV off in HSE06 and 0.8 in r²SCAN, and up to 1.1 and 1.7 too low (MgO), and seven faces' affinities 0.3 and 0.4 eV off on average, and up to 0.9 and 1.2; the surface energy is untested."}, "notes": ["The band edges are the crystal's own, and leave out the face's states in the gap.", "The cut isn't flat, but goes round some atoms.", "The cut breaks 13.1 Ba–F (2.67 Å) bonds per nm², for the two new faces together.", "The slab is bare and stoichiometric. A learned potential (PET-OMat) chose its cut and starting positions, from which r²SCAN relaxed it, with its middle held. A reconstruction may have been missed.", "The remaining notes are on the crystal's structure and ground state.", "In our tests on compounds of Rh, Ir, Pd, Pt or Au with oxygen or a halogen, the gap in r²SCAN was typically 30 to 50% narrower than HSE06's, which may itself be too wide."], "structure": {"cell": {"a": 6.181, "c": 10.881}, "sites": [["Ba", "4a", 0, 0, 0.25], ["Pd", "4d", 0, 0.5, 0], ["F", "16l", 0.1611, 0.6611, 0.128]], "relaxed_in": "r²SCAN", "starting_structure": "a calculated one from the Materials Project", "slab": {"atoms": 72, "thickness_A": 20.4, "surface_cell": {"a": 6.98, "b": 8.74, "gamma": 90.0}}}, "values": {"surface_energy_J_per_m2": 0.57, "ionisation_energy_eV": 6.47, "electron_affinity_eV": 4.58, "ionisation_energy_hse06_eV": 7.64, "electron_affinity_hse06_eV": 3.86, "gap_at_face_eV": 1.37, "filled_surface_states_above_valence_top_eV": 0.52, "tensile_surface_stress_averaged_over_directions_N_per_m": 0.0, "outer_atoms_move_out_from_slab_middle_A": {"F": -0.13}}, "ground_state": {"method": "r²SCAN", "program": "dft", "energy_above_hull_meV_per_atom": 0, "magnetic_order": "none"}, "notes_on_the_results": {"notes": ["Another cut of this face gives 0.67 J/m²."]}, "run_times": {"this_property": ["The learned potential PET-OMat, first guess at the structure, which DFT may not use (12 atoms): 11 s on 4 vCPUs (AMD EPYC).", "The learned potential PET-OMat, screening and relaxations of candidate slabs, 3 runs (at most 128 atoms): from 1.7 min (1 face) to 12 min (12 faces) on 16 vCPUs (AMD EPYC), summing to 16 min.", "r²SCAN relaxation in a fixed cell, 8 runs (cell with vacuum): from 14 s (24 atoms, 9 k-points, 4 steps) to 80 s (72 atoms, 12 k-points, 6 steps) on 16 vCPUs (AMD EPYC), summing to 5.7 min.", "r²SCAN single point, 9 runs: from 11 s (12 atoms, 64 k-points) to 53 s (48 atoms, 4 k-points, cell with vacuum) on 4 vCPUs (AMD EPYC), summing to 4.7 min.", "r²SCAN single point, 7 runs (cell with vacuum): from 15 s (48 atoms, 6 k-points) to 53 s (72 atoms, 20 k-points) on 16 vCPUs (AMD EPYC), summing to 3.5 min.", "r²SCAN single point with band energies, 4 runs (cell with vacuum): from 28 s (36 atoms, 16 k-points, bands at 10 k-points) to 79 s (72 atoms, 20 k-points, bands at 16 k-points) on 16 vCPUs (AMD EPYC), summing to 4.0 min.", "r²SCAN single point with band energies, 2 runs (12 atoms, bands at 1 k-point): 8 s (32 k-points) and 12 s (75 k-points) on 4 vCPUs (AMD EPYC).", "HSE06 single point with band energies (12 atoms, 75 k-points, bands at 3 k-points): 25 s on 16 vCPUs (AMD EPYC).", "HSE06 single point, 4 runs (cell with vacuum): from 2.0 min (24 atoms, 4 k-points) to 39 min (48 atoms, 6 k-points) on 16 vCPUs (AMD EPYC), summing to 90 min.", "Together these used 32 vCPU-hours.", "These runs were for 4 cuts of its faces together."]}}